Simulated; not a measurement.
{"material": "GeI₂ on MoS₂", "family": "stacked monolayers of unlike semiconductors", "design": {"first": "MoS2", "second": "GeI2"}, "what": "The band offsets of one monolayer on another. The barrier for an electron is the second sheet's conduction edge less the first's, and for a hole the first's valence edge less the second's. Where a sheet's two faces are of different elements, the one named last faces the other sheet. A polar sheet's free structure may be given either way up. No sheet's stability was tested. Structures are Cartesian, in Å.", "method": "Each free sheet is relaxed in r²SCAN+rVV10 within its structure type, after a rough relaxation in PBEsol. Its band edges against the vacuum are HSE06's, with r²SCAN's shift by spin–orbit coupling. A slightly strained common cell, relaxed in r²SCAN+rVV10, adds the dipole that joining makes. It stands for a twisted or incommensurate stack, on which the spacing and binding depend. The sheets' mixing of states and screening of each other are left out, as are excitons, and an alloy is one ordered cell. All is in VASP, without spin polarisation.", "check_against_measurements": {"summary": "No barrier for electrons was scored against a measurement in this family. Five between dichalcogenides of Mo, W or Pt were missed by 0.07 eV on average (Baranowski 2017, Li 2021, Catanzaro 2023, Zhao 2024, Zhang 2025). The one that was found for another sheet, from MoS₂ into BN, is converted from two measurements for holes that disagree (Xing 2020, Huberich 2026), and the calculation is 1.3 eV under their mean. The barrier for holes failed its check, mostly through doubtful measurements that it missed by up to 2.8 eV, as from WSe₂ into SnS₂ (Zribi 2019). It was 0.4 to 0.5 eV too small into BN from three dichalcogenides (Ulstrup 2019, Sushko 2020, Magorrian 2022), and 0.4 too large from MoSe₂ into PbI₂ (Xiao 2020). From WS₂ into GaS it is 0.97 eV, against 0.58 for stoichiometric GaS and 0.92 for a sulphur-poor film (Lu 2021). The least change below is a guess from those misses. No binding energy was checked.", "properties": {"barrier for electrons": {"bar": "unchecked", "least_change_taken_as_resolved": "0.6 eV"}}, "failed": {"barrier for holes": "an error in a change of 1.12 eV, against a bar of 0.35 and 1.07 for predicting no change, mostly through three doubtful measurements among nine"}}, "caution": "Some of these results are doubtful; see the notes after them.", "first": {"name": "MoS2", "formula": "MoS2", "structure_type": "trigonal prisms, like MoS₂", "edges_against_the_facing_vacuum_eV": {"r2SCAN": {"valence": -6.111, "conduction": -4.344}, "HSE06": {"valence": -6.361, "conduction": -4.207}, "HSE06_with_spin_orbit_shift": {"valence": -6.286, "conduction": -4.212}}, "edges_in_this_cell's_zone": ["K", "K"], "gap_eV": 2.074, "least_direct_gap_eV": 2.074, "vacuum_rise_from_far_to_facing_side_eV": 0.0, "before_relaxing": {"symbols": ["S", "Mo", "S"], "cell": [[3.1571, 0.0, 0.0], [-1.57855, 2.734129, 0.0], [0.0, 0.0, 17.153204]], "positions": [[-0.0, 1.822753, 7.0], [0.0, 0.0, 8.576602], [-0.0, 1.822753, 10.153204]]}, "relaxed": {"symbols": ["S", "Mo", "S"], "cell": [[3.174149, 0.0, 0.0], [-1.587075, 2.748894, 0.0], [0.0, 0.0, 17.111484]], "positions": [[-0.0, 1.832596, 7.0], [-0.0, 0.0, 8.555742], [-0.0, 1.832596, 10.111484]]}}, "second": {"name": "GeI2", "formula": "GeI2", "structure_type": "octahedra, like CdI₂", "edges_against_the_facing_vacuum_eV": {"r2SCAN": {"valence": -6.037, "conduction": -3.591}, "HSE06": {"valence": -6.323, "conduction": -3.517}, "HSE06_with_spin_orbit_shift": {"valence": -6.225, "conduction": -3.56}}, "edges_in_this_cell's_zone": ["0.31 Å⁻¹ from Γ", "Γ"], "gap_eV": 2.665, "least_direct_gap_eV": 3.06, "vacuum_rise_from_far_to_facing_side_eV": -0.0, "before_relaxing": {"symbols": ["I", "Ge", "I"], "cell": [[3.7037, 0.0, 0.0], [-1.85185, 3.207498, 0.0], [0.0, 0.0, 16.922763]], "positions": [[-0.0, 2.138332, 7.0], [0.0, 0.0, 8.461381], [1.85185, 1.069166, 9.922763]]}, "relaxed": {"symbols": ["I", "Ge", "I"], "cell": [[4.22701, 0.0, 0.0], [-2.113505, 3.660698, 0.0], [0.0, 0.0, 17.496438]], "positions": [[-0.0, 2.440465, 7.0], [-0.0, 0.0, 8.748219], [2.113505, 1.220233, 10.496438]]}}, "alignment": "type I, with both carriers lowest in MoS₂", "barriers_from_first_into_second_eV": {"electron": 0.559, "hole": 0.032}, "stack": {"principal_strains": [[0.0033, 0.0033], [-0.0033, -0.0033]], "spacing_A": 3.584, "rigid_binding_meV_per_A2": 13.32, "rise_of_second_sheet_by_the_dipole_eV": -0.093, "before_relaxing": {"symbols": ["S", "Mo", "S", "S", "Mo", "S", "S", "Mo", "S", "S", "Mo", "S", "S", "Mo", "S", "S", "Mo", "S", "S", "Mo", "S", "I", "Ge", "I", "I", "Ge", "I", "I", "Ge", "I", "I", "Ge", "I"], "cell": [[8.426061, 0.0, 0.0], [-4.21303, 7.297183, 0.0], [0.0, 0.0, 24.144922]], "positions": [[3.611169, 0.69497, 7.0], [5.416754, 1.042455, 8.555742], [3.611169, 0.69497, 10.111484], [3.009308, 3.822334, 7.0], [4.814893, 4.169819, 8.555742], [3.009308, 3.822334, 10.111484], [0.601862, 1.737425, 7.0], [2.407446, 2.084909, 8.555742], [0.601862, 1.737425, 10.111484], [2.407447, 6.949698, 7.0], [0.0, 0.0, 8.555742], [2.407447, 6.949698, 10.111484], [0.0, 4.864789, 7.0], [1.805585, 5.212274, 8.555742], [0.0, 4.864789, 10.111484], [6.018615, 2.77988, 7.0], [-0.601861, 3.127364, 8.555742], [6.018615, 2.77988, 10.111484], [-3.009307, 5.907244, 7.0], [-1.203722, 6.254728, 8.555742], [-3.009307, 5.907244, 10.111484], [0.31, 2.602394, 17.144922], [-1.796515, 3.818591, 15.396703], [6.629546, 1.386197, 13.648484], [4.523031, 2.602394, 17.144922], [2.416516, 3.818591, 15.396703], [2.416516, 1.386197, 13.648484], [-1.796515, 6.250986, 17.144922], [0.31, 0.17, 15.396703], [4.523031, 5.034788, 13.648484], [2.416516, 6.250986, 17.144922], [4.523031, 0.17, 15.396703], [0.310001, 5.034788, 13.648484]]}, "relaxed": {"symbols": ["S", "Mo", "S", "S", "Mo", "S", "S", "Mo", "S", "S", "Mo", "S", "S", "Mo", "S", "S", "Mo", "S", "S", "Mo", "S", "I", "Ge", "I", "I", "Ge", "I", "I", "Ge", "I", "I", "Ge", "I"], "cell": [[8.426061, 0.0, 0.0], [-4.21303, 7.297183, 0.0], [0.0, 0.0, 24.192831]], "positions": [[3.611354, 0.695728, 7.001956], [5.417337, 1.042522, 8.55512], [3.613431, 0.694477, 10.107413], [3.00978, 3.821972, 7.002388], [4.814611, 4.17041, 8.555135], [3.008872, 3.821425, 10.110565], [0.601926, 1.736826, 7.00216], [2.407435, 2.084629, 8.555774], [0.601253, 1.737321, 10.109696], [2.407974, 6.950005, 7.002114], [-7.1e-05, 0.000212, 8.555105], [2.407651, 6.94846, 10.10937], [1.9e-05, 4.86475, 7.0], [1.80567, 5.21204, 8.553971], [-0.001459, 4.864035, 10.098098], [6.01796, 2.779742, 7.002046], [-0.602321, 3.127004, 8.553372], [6.017216, 2.781833, 10.108269], [-3.009874, 5.907659, 7.001729], [-1.203527, 6.25509, 8.552393], [-3.007833, 5.909096, 10.105981], [0.309432, 2.602011, 17.192781], [-1.796444, 3.818024, 15.443876], [6.630216, 1.385919, 13.689321], [4.523148, 2.602516, 17.192831], [2.416857, 3.818768, 15.443456], [2.415415, 1.387072, 13.68979], [-1.796576, 6.251105, 17.192736], [0.309995, 0.170272, 15.443324], [4.521404, 5.03302, 13.69038], [2.416395, 6.251048, 17.192796], [4.52335, 0.169175, 15.443734], [0.311846, 5.035975, 13.696304]]}}, "notes_on_the_results": {"warnings": ["One barrier is too near zero for this method to settle the type of alignment."]}, "run_times": ["r²SCAN+rVV10 relaxation of a free sheet in VASP, on 10×10 k-points (3 atoms): 214 s on 16 vCPUs (AMD EPYC).", "r²SCAN and HSE06 bands of a free sheet in VASP, on 18×18 k-points (3 atoms): 207 s on 16 vCPUs (AMD EPYC).", "r²SCAN bands of a free sheet with spin–orbit coupling in VASP, on 36×36 k-points (3 atoms): 238 s on 16 vCPUs (AMD EPYC).", "r²SCAN+rVV10 relaxation of a free sheet in VASP, on 8×8 k-points (3 atoms): 462 s on 16 vCPUs (AMD EPYC).", "r²SCAN and HSE06 bands of a free sheet in VASP, on 12×12 k-points (3 atoms): 121 s on 16 vCPUs (AMD EPYC).", "r²SCAN bands of a free sheet with spin–orbit coupling in VASP, on 24×24 k-points (3 atoms): 313 s on 16 vCPUs (AMD EPYC).", "r²SCAN+rVV10 search for the stack's spacing in VASP, on 3×3 k-points (33 atoms): 1,202 s on 16 vCPUs (Intel Xeon).", "r²SCAN+rVV10 relaxation of the stack in VASP, on 3×3 k-points (33 atoms): 884 s on 16 vCPUs (Intel Xeon).", "r²SCAN+rVV10 energy and dipole of the stack in VASP, on 3×3 k-points (33 atoms): 388 s on 16 vCPUs (AMD EPYC).", "r²SCAN+rVV10 energy and dipole of the stack's lower sheet in VASP, on 3×3 k-points (21 atoms): 520 s on 16 vCPUs (AMD EPYC).", "r²SCAN+rVV10 energy and dipole of the stack's upper sheet in VASP, on 3×3 k-points (12 atoms): 298 s on 16 vCPUs (AMD EPYC)."]}